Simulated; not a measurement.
{"formula": "Tl3Bi2NpTe6", "space_group": "C2/m", "property": "electric field gradients and quadrupole couplings", "method": {"name": "r²SCAN+rVV10", "program": "dft", "known_error": "In our tests on 74 crystals, none a known magnet or with a U, 83 quadrupole couplings lay typically 10% from the measured ones, but small ones can be far off, and in four salts with nearly degenerate d orbitals Fe's Mössbauer splittings were mostly 1.6 to 3 times too large."}, "notes": ["The gradients are for atoms at rest. Vzz is the tensor's principal value of largest size. A coupling is the size of eQVzz/h, for the isotope's tabulated quadrupole moment Q (Stone, IAEA, INDC(NDS)-0833, 2021, and for Bi arXiv:2503.19488). A site's number counts its element's sites in the structure's order. The gradients are calculated with harder PAW data than usual, which can change the gradients at elements other than Bi by about a tenth.", "Spin–orbit coupling is left out, which can move the gradients at and beside Tl, Bi, Np and Te. In our tests it moved some heavy elements' by next to nothing, and Bi's in Bi₂Se₃ by over half.", "The gradients are those of the magnetic state, whose order, uneven filling of the orbitals or slight distortion can give a site a gradient or an asymmetry that the structure's symmetry forbids. Where it makes a site's atoms differ, the largest is given. An NQR line leaves out the hyperfine field of that order, which would split it.", "The remaining notes are on the crystal's structure and ground state.", "A partly filled 5f shell has several states in r²SCAN, and a calculation can end in one that is up to 0.1 eV per atom above the lowest, with another gap and another ranking of the magnetic orders.", "The ground state's moments on neptunium are the spins alone, without the orbital moments that spin–orbit coupling brings. The real moments on neptunium, and their order, may be quite different, or they may vanish.", "The ground state's band edges weren't searched for again with spin–orbit coupling, so its gap with that may be too wide. The ground state's two gaps alone don't show whether spin–orbit coupling has inverted the bands.", "With moments on an open 5f shell, the gap in r²SCAN+rVV10 was typically one to two thirds of HSE06's in our tests, both without spin–orbit coupling, which may narrow them.", "With spin–orbit coupling a gap in r²SCAN+rVV10 is usually too narrow, unless the bands are inverted, so it needn't be nearer the real one than the gap without.", "r²SCAN+rVV10 can choose the wrong magnetic order, or give one to a crystal that really has none."], "caution": "The crystal's structure or ground state is in some doubt; see the notes after the results.", "values": {"sites": {"Tl1": {"Vzz_1e21_V_per_m2": -3.51, "asymmetry": 0.33}, "Tl2": {"Vzz_1e21_V_per_m2": -3.42, "asymmetry": 0.02}, "Bi": {"Vzz_1e21_V_per_m2": -6.89, "asymmetry": 0.19, "Vzz_axis": "at 54° to its shortest bond (to Te)", "isotope": "209Bi", "quadrupole_coupling_size_MHz": 70.3, "highest_NQR_line_MHz": 11.7}, "Np": {"Vzz_1e21_V_per_m2": null}, "Te1": {"Vzz_1e21_V_per_m2": -24.8, "asymmetry": 0.01}, "Te2": {"Vzz_1e21_V_per_m2": -23.8, "asymmetry": 0.05}}}, "structure": {"cell": {"a": 7.819, "b": 13.542, "c": 8.391, "beta": 108.13}, "sites": [["Tl", "2a", 0, 0, 0], ["Tl", "4g", 0, 0.3345, 0], ["Bi", "4h", 0, 0.1663, 0.5], ["Np", "2d", 0, 0.5, 0.5], ["Te", "4i", 0.2396, 0, 0.7223], ["Te", "8j", 0.2423, 0.3328, 0.7246]], "relaxed_in": "r²SCAN+rVV10", "starting_structure": "a calculated one from the Alexandria database"}, "ground_state": {"method": "r²SCAN+rVV10", "program": "dft", "energy_above_hull_meV_per_atom": 8, "magnetic_order": "antiferromagnetic", "kind_of_order_is_decided_in_this_method": false}, "notes_on_the_results": {"notes": ["In 10²¹ V/m², Vzz comes out as −1.09 (asymmetry 0.14) at Np. That isn't given as a value, since the f shell may be partly filled, and this calculation can't be relied on for which of its orbitals are filled.", "By Löwdin's projections, Bi's p orbital along the axis of Vzz holds 0.85 electrons, and the two across it 0.84 each on average. These counts move charge from anions to cations, so they compare only between sites with like neighbours, and to about 0.03 electron. In our tests an imbalance of under 0.2 electron followed the gradient poorly.", "The remaining notes are on the crystal's structure and ground state.", "Its orders lie further apart than couplings of spins could put them, mostly by their fillings of the 5f orbitals, so the order is in doubt."]}, "run_times": {"this_property": ["r²SCAN+rVV10 single point with electric field gradients (24 atoms, 60 k-points, spin-polarised, 800 eV cutoff): 22 min on 32 vCPUs (Intel Xeon).", "r²SCAN+rVV10 single point, with its SCF unconverged (24 atoms, 60 k-points, spin-polarised): 11 min on 16 vCPUs (Intel Xeon).", "r²SCAN+rVV10 single point (24 atoms, 60 k-points, spin-polarised): 9.4 min on 32 vCPUs (Intel Xeon).", "Together these used 20 vCPU-hours."]}}